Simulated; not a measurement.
{"formula": "KVO(SO4)2", "space_group": "P2_12_12_1", "property": "relaxed structure and formation energy", "method": {"name": "r²SCAN", "program": "dft", "known_error": "On oxides and halides in our tests, it missed measured formation enthalpies by 0.07 eV per atom and volumes by 1% on average. Its competing phases and elements may have used any of our builds. Put on one zero, their energies agreed within 0.13 meV per atom in nine of ten, but about one magnetic run in fifty ended in another state."}, "notes": ["The hull is built from a list of measured and predicted phases of these elements, in the same method. Most of those were relaxed by a learned potential and then loosely by DFT, which in a few left the potential's cell as it was.", "In our tests the cohesive energies of 22 transition metals missed by 0.4 eV per atom on average, and a compound carries its elements' errors in proportion.", "A label such as S1 counts that element's sites, in the structure's order.", "The formation energy is relative to bcc K, bcc V, orthorhombic S₈ and O₂ molecules.", "Our list of phases has no other structure of this formula, so none was compared.", "The gap in r²SCAN is typically 20 to 30% too narrow, by our tests."], "caution": "Some of these results are doubtful; see the notes after them.", "structure": {"cell": {"a": 4.942, "b": 8.849, "c": 16.309}, "sites": [["K", "4a", 0.2721, 0.0795, 0.0535], ["V", "4a", 0.2427, 0.8412, 0.8041], ["S", "4a", 0.2513, 0.241, 0.8085], ["S", "4a", 0.2401, 0.623, 0.0737], ["O", "4a", -0.0388, 0.1537, 0.2294], ["O", "4a", 0.03, 0.0803, 0.3884], ["O", "4a", -0.0158, 0.3214, 0.7948], ["O", "4a", 0.0587, 0.4198, 0.6418], ["O", "4a", 0.2403, 0.6731, 0.8312], ["O", "4a", 0.2565, 0.7815, 0.0569], ["O", "4a", 0.2972, 0.2368, 0.8959], ["O", "4a", 0.2558, 0.0981, 0.7653], ["O", "4a", 0.2164, 0.4806, 0.5067]], "relaxed_in": "r²SCAN", "before_relaxation": {"source": "a measured one from the Crystallography Open Database", "space_group": "P2_12_12_1", "cell": {"a": 4.953, "b": 8.696, "c": 16.27}, "sites": [["K", "4a", 0.2189, 0.089, 0.0472], ["V", "4a", 0.236, 0.8531, 0.8032], ["S", "4a", 0.243, 0.2523, 0.8091], ["S", "4a", 0.2477, 0.6212, 0.0739], ["O", "4a", 0.0064, 0.1624, 0.2117], ["O", "4a", 0.0371, 0.0829, 0.3866], ["O", "4a", 0.0381, 0.358, 0.7769], ["O", "4a", 0.0493, 0.435, 0.6369], ["O", "4a", 0.205, 0.6846, 0.8267], ["O", "4a", 0.2229, 0.7854, 0.0632], ["O", "4a", 0.2261, 0.2421, 0.897], ["O", "4a", 0.2391, 0.1058, 0.7659], ["O", "4a", 0.2387, 0.47, 0.502]]}}, "values": {"formation_energy_eV_per_atom": -1.857, "energy_above_hull_meV_per_atom": 0, "cohesive_energy_eV_per_atom": 4.7, "band_gap_eV": 1.95, "gap_is_direct": true, "least_direct_gap_eV": 1.95, "density_g_per_cm3": 2.78, "volume_Å3_per_atom": 13.72, "magnetic_order": "none", "dimensions_of_bonding": 3, "is_polar": false, "nearest_neighbours_Å": {"S–O": 1.43, "V–O": 1.55, "K–O": 2.64}, "neighbours": {"K": "9 O at 2.64 to 3.32 Å [2 more O at 3.73 to 3.80 Å]", "V": "6 O (1 at 1.55, 4 at 1.87 to 1.97 and 1 at 2.36 Å) [VO₆ octahedron, uneven bonds, angles 78 to 103°]", "S1 and S2": "4 O at 1.43 to 1.54 Å", "O1 and O2": "1 S at 1.52 Å, 1 V at 1.90 to 1.91 Å (S–O–V 136 to 140°) and 1 K at 3.19 to 3.32 Å", "O3": "1 S at 1.52 Å, 1 V at 1.97 Å (S–O–V 131°) and 1 K at 2.83 Å", "O4": "1 S at 1.54 Å and 1 V at 1.87 Å (S–O–V 140°)", "O5": "1 V at 1.55 Å", "O6": "1 S at 1.43 Å and 1 K at 2.64 Å", "O7": "1 S at 1.44 Å and 3 K (1 at 2.92, 1 at 2.97 and 1 at 3.17 Å)", "O8": "1 S at 1.45 Å and 1 V at 2.36 Å (S–O–V 135°)", "O9": "1 S at 1.44 Å and 2 K at 2.75 and 2.85 Å"}, "shortest_distances_of_other_pairs_Å": {"K–S": 3.59}, "lowest_mixture_of_other_formulas": [{"formula": "V2O3(SO4)2", "space_group": "P2_1/c", "share_of_atoms": 0.577, "formation_energy_eV_per_atom": -1.859, "structure_is_from": "the Materials Project"}, {"formula": "K2S2O7", "space_group": "C2/c", "share_of_atoms": 0.423, "formation_energy_eV_per_atom": -1.808, "structure_is_from": "the Materials Project"}], "energy_above_that_mixture_meV_per_atom": -19}, "measured": ["Measured at an unlisted temperature: a = 4.953 Å, b = 8.696 Å and c = 16.270 Å (Richter and Mattes, Zeitschrift für anorganische und allgemeine Chemie 611, 158, 1992; COD 1537033). The relaxed volume is 1.8% larger. In the measured cell, the relaxed fractional coordinates put the farthest atom 0.51 Å from its measured place.", "Measured: volume 13.48 Å³/atom (diffraction)."], "notes_on_the_results": {"notes": ["DFT reaches this structure both by itself and after a learned potential has taken the relaxation's first steps. No distortion of lower symmetry was looked for, except any that an order of spins or orbitals brings, so the crystal may be unstable against one.", "The crystal's relaxation moved far from the starting structure.", "Through its 6 O, V shares corners with 5 S. Through its 4 O, S1 shares corners with 3 V. Through its 4 O, S2 shares corners with 2 V. That count leaves out K.", "The relaxed crystal is itself among the listed phases, one from the Materials Project, and the Materials Project or the COD lists a sample in its space group.", "No moments survive from a start with parallel spins.", "The band gap is direct, at Γ."]}, "run_times": {"relaxation_and_ground_state": ["The learned potential PET-OMat, first guess at the structure, which DFT may not use (52 atoms): 14 s on 4 vCPUs (Intel Xeon).", "r²SCAN single point, 3 runs (52 atoms): from 18 s (12 k-points, spin-polarised) to 27 s (60 k-points) on 16 vCPUs (AMD EPYC), summing to 65 s.", "r²SCAN relaxation, 2 runs (52 atoms, 9 steps): 20 s (12 k-points) and 22 s (8 k-points) on 16 vCPUs (AMD EPYC).", "r²SCAN single point with band energies, 2 runs (52 atoms, 12 k-points): 17 s (bands at 4 k-points) and 32 s (bands at 36 k-points) on 16 vCPUs (AMD EPYC).", "Together these used 43 vCPU-minutes."]}}